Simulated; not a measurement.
{"formula": "BaIr2PdGa4", "space_group": "R-3m", "property": "optical response and colour of a metal", "method": {"name": "r²SCAN", "program": "dft", "known_error": "In our tests on 21 metals, its reflectance near 633 nm missed the measured one by 4 percentage points in the median, but by 19 to 28 in copper, TiN and AuAl₂, and in an earlier test by 38 in VN."}, "notes": ["The spectrum is that of independent particles, without local fields or spin–orbit coupling. The free electrons' damping isn't calculated, but taken as 0.1 eV. The transitions between bands are smeared by 0.1 eV, and their lifetimes, which would smooth peaks and dips, are left out.", "A reflectance is a flat surface's at normal incidence, and the colour is that of its mirror reflection in daylight. They and ε are means over polarisations. The film is free-standing and has that mean ε, and the sunlight is AM1.5G. The sphere is far smaller than the wavelength, and a value for a range is a mean over photon energy.", "The lowest plasmon is taken as the first energy at which ε₁ rises through zero with an ε₂ under 2, or under 5 if that zero is sharp. The strongest peak of energy loss can lie far higher. Over 8 eV ε₁ often grazes zero, so the plasmon can be many eV wide, and another zero could have counted. Its energy hasn't been tested against measurement."], "values": {"unscreened_plasma_energy_of_free_electrons_eV": 4.57, "least_unscreened_plasma_energy_over_polarisations_eV": 1.86, "polarisation_of_plasmon_and_onset": "across c", "lowest_plasmon_eV": 12.76, "interband_onset_eV": null, "reflectance_percent": {"450 nm": 46, "550 nm": 53, "633 nm": 56, "650 nm": 57}, "permittivity_at_633_nm": {"ε1": -4.7, "ε2": 15}, "interband_ε2": {"0.5 eV": 45, "0.75 eV": 30, "1 eV": 30, "1.25 eV": 26, "1.5 eV": 26, "2 eV": 15, "3 eV": 8.4, "5 eV": 5.8}, "plasmonic_quality_−ε1/ε2_at_633_nm": 0.31, "colour_CIELAB": {"L*": 78, "a*": -1, "b*": 7, "C*": 7}, "sunlight_absorbed_by_an_opaque_piece_percent": 41, "daylight_through_a_10_nm_film_percent": 32, "width_of_hyperbolic_range_eV": 0.0, "absorption_of_a_small_sphere_in_water_um2_per_um3": {"400 to 700 nm": 22, "700 to 1350 nm": 5.2}, "mean_interband_ε2_from_800_to_2500_nm": 30}, "structure": {"cell": {"a": 4.268, "c": 28.902}, "sites": [["Ba", "3a", 0, 0, 0], ["Ir", "6c", 0, 0, 0.2247], ["Pd", "3b", 0, 0, 0.5], ["Ga", "6c", 0, 0, 0.1326], ["Ga", "6c", 0, 0, 0.4108]], "relaxed_in": "r²SCAN", "starting_structure": "a calculated one from the Alexandria database"}, "ground_state": {"method": "r²SCAN", "program": "dft", "energy_above_hull_meV_per_atom": 82, "magnetic_order": "none"}, "notes_on_the_results": {"notes": ["The free electrons' plasma energy is 4.57 eV (5.4 across c and 1.9 along c). The plasmon is given for light polarised across c, where the crystal conducts best. That polarisation's ε₁ first rises through zero at 4.68 eV, but with an ε₂ of 5.3 that is too damped to count as a plasmon. The lowest zero that is sharp, or has little loss, is the plasmon at 12.76 eV.", "Up to 8 eV, the mean ε₂ of the transitions between bands has a local peak of 8.2 at 7.3 eV. For light polarised across c, the ε₂ of the transitions between bands is already over 1 at 0.3 eV, the lowest energy that is looked at, so no onset is given. A clear window, in which it stays under 1 just above the plasmon, is looked for only where the plasmon lies under 5 eV.", "At 633 nm, by axis, ε is −7.1 + 16i across c and 0.20 + 13i along c. Depending on the polarisation, it reflects 61% across c and 46% along c, a contrast of 15 points.", "The absorption of a small sphere of it in water has no strong, clear peak between 0.5 and 5 eV, but rises to 51 μm² per μm³ by 5 eV. The sphere's plasmon needs ε₁ near −3.5 and a small ε₂.", "From 2.52 eV to 4.67 eV, ε₁ is negative for one polarisation and positive for another, and that is the widest of several such stretches. But to count as hyperbolic it has to be larger in size than ε₂ in both, and no such range is 0.05 eV wide. Within that stretch it comes nearest at 3.11 eV, where ε is −2.3 + 8.2i across c and 2.1 + 7.4i along c."]}, "run_times": {"this_property": ["r²SCAN single point with independent-particle optics (8 atoms, 400 k-points, 123 bands, k·p interpolation between the k-points): 78 s on 4 vCPUs (Intel Xeon)."]}}